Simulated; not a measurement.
{"material": "amorphous Sc₂₈Al₂₅Hf₂₅Sr₂₂ oxynitride with 25% N", "family": "amorphous high-κ oxides", "design": {"base": "Hf", "second": "Sr", "second_percent": 22, "third": "Al", "third_percent": 25, "fourth": "Sc", "fourth_percent": 28, "nitrogen": 25}, "nominal_atomic_percent": {"Al": 10.65, "Hf": 10.65, "N": 14.35, "O": 43.04, "Sc": 11.93, "Sr": 9.37}, "method": "One cell of this glass, which learned potentials quenched from the melt and DFT then relaxed. One cell's values scatter about the glass's. Springs kept the hot anions from pairing. So fast a quench leaves more disorder than a real glass has, and the composition may really crystallise or unmix. VASP then calculated the cells in r²SCAN+rVV10 at one k-point, without spin. A cell counts as relaxed if no force is over 0.15 eV/Å. A learned potential proposes how the ions follow a strain or a field, and directions in which it slides are pinned. That can leave one cell's modulus a fifth too high. The moduli are Voigt's averages, an upper bound. Neighbours are counted within 1.32 times the cation's usual distance to its three nearest anions, and their means are over the cations. The mean bond length averages each kind of bond's median. The formation energy is from the elements' crystals and molecules, whose runs had their own cutoff and k-meshes, with no correction. The electrons' responses are plain r²SCAN's. The spectrum is of independent electrons on a finer mesh, with the empty bands raised by HSE06's shift. Tauc's line is fitted where α is 30,000 to 200,000 per cm, and no gap is given where it ends well below the cells' lowest transitions. The index is at 633 nm, from ε∞ in a finite field, with that spectrum's dispersion.", "check_against_measurements": {"summary": "Against measurements on dense films and bulk glasses of oxides and oxynitrides, this method's mean error, and its root-mean-square error in a change, were: density 1% low and 5% (45 cases); Young's modulus 18% low and 21% (29 cases); index 1% high and 3% (34 cases); dielectric constant κ 3% low and 37% (76 cases); Tauc gap 13% low and 23% (31 cases, and 1 with no value). Over amorphous materials of all sorts, they were 1% high and 2% for 50 bond lengths, and 1% high and 13% for 53 coordination numbers. No formation energy or thermal conductivity was compared.", "properties": {"density": {"bar": "met", "least_change_taken_as_resolved": "12%"}, "Young's modulus": {"bar": "missed, with an error in a change of 21% (23% among films), against a bar of 11% and 64% for predicting no change", "least_change_taken_as_resolved": "26%"}, "refractive index": {"bar": "missed, with an error in a change of 4.1% among films, against a bar of 3.5% and 19% for predicting no change", "least_change_taken_as_resolved": "7%"}, "dielectric constant κ": {"bar": "missed, with an error in a change of 37% (45% among films), against a bar of 15% and 90% for predicting no change", "least_change_taken_as_resolved": "57%"}, "Tauc gap": {"bar": "missed, with an error in a change of 23%, against a bar of 9% and 39% for predicting no change", "least_change_taken_as_resolved": "26%"}, "mean bond length": {"bar": "missed, with an error in a change of 2.7% among films, against a bar of 2% and 22% for predicting no change", "least_change_taken_as_resolved": "4%"}, "mean coordination number": {"bar": "missed, with an error in a change of 13% (15% among films), against a bar of 10% and 69% for predicting no change", "least_change_taken_as_resolved": "17%"}}}, "atoms_in_the_cell": {"Al": 11, "Hf": 11, "N": 15, "O": 44, "Sc": 12, "Sr": 10}, "density_g_per_cm3": 5.656, "youngs_modulus_gpa": 111.88, "mean_coordination": 5.568, "mean_bond_length_angstrom": 2.198, "formation_energy_ev_per_atom": -2.991, "static_dielectric_constant": 18.033, "refractive_index": 2.104, "tauc_gap_ev": 4.038, "bulk_modulus_gpa": 93.736, "shear_modulus_gpa": 42.995, "electronic_dielectric_constant": 4.242, "hse06_gap_between_levels_at_gamma_ev": 4.076, "failures": [], "structure_from_the_learned_potential": {"cubic_cell_side_angstrom": 11.041, "positions_angstrom": {"Al": [[2.961, 8.397, 10.045], [0.74, 5.264, 6.877], [8.827, 4.679, 5.787], [9.194, 6.26, 8.462], [5.629, 8.236, 0.69], [5.336, 6.573, 9.681], [6.172, 1.324, 8.576], [6.541, 9.457, 9.244], [9.201, 1.646, 6.856], [10.732, 0.167, 1.01], [8.473, 8.197, 10.789]], "Hf": [[5.718, 11.014, 3.396], [0.897, 7.815, 8.3], [4.111, 8.319, 3.766], [9.429, 10.69, 3.815], [10.91, 3.027, 4.443], [9.468, 5.494, 2.679], [5.893, 2.964, 0.467], [3.962, 5.602, 1.019], [1.707, 0.662, 10.105], [1.196, 3.083, 1.323], [7.191, 10.403, 6.089]], "N": [[10.8, 4.837, 5.455], [8.081, 9.253, 4.539], [8.879, 3.814, 3.953], [5.521, 9.125, 2.431], [5.4, 2.796, 7.762], [1.746, 3.141, 3.45], [5.387, 4.798, 10.429], [2.227, 4.705, 0.597], [6.766, 7.661, 10.176], [2.925, 8.176, 8.212], [7.496, 3.81, 1.296], [0.122, 10.468, 10.439], [8.278, 4.999, 9.374], [3.782, 0.471, 2.949], [4.165, 7.366, 10.875]], "O": [[5.958, 0.774, 5.253], [1.339, 6.923, 6.441], [0.052, 10.26, 4.913], [8.793, 0.606, 5.493], [4.812, 3.136, 4.738], [10.435, 3.927, 1.527], [6.896, 4.729, 5.966], [6.188, 6.674, 1.683], [2.325, 9.081, 3.603], [7.758, 0.549, 2.837], [10.753, 10.05, 2.337], [8.596, 3.287, 6.963], [0.018, 6.606, 2.957], [2.388, 4.692, 7.261], [1.335, 7.643, 10.292], [5.485, 10.751, 8.48], [7.511, 1.021, 7.445], [5.251, 6.168, 7.962], [8.235, 9.141, 1.279], [4.168, 6.824, 5.203], [3.433, 6.767, 2.569], [9.644, 7.779, 9.406], [9.249, 1.123, 0.716], [5.279, 9.397, 5.142], [10.331, 1.492, 3.22], [2.114, 0.745, 8.15], [0.011, 9.353, 7.477], [3.62, 1.667, 10.812], [8.172, 6.526, 3.808], [8.122, 9.978, 9.967], [6.88, 1.736, 10.149], [9.018, 6.614, 0.907], [10.088, 0.845, 8.146], [2.289, 0.454, 5.464], [5.857, 1.143, 1.508], [4.648, 3.826, 1.951], [10.966, 2.015, 6.119], [8.855, 6.343, 6.746], [11.02, 5.82, 8.385], [2.858, 9.997, 10.795], [7.192, 9.037, 7.56], [5.729, 9.936, 10.946], [1.285, 0.982, 1.343], [0.871, 2.574, 10.299]], "Sc": [[3.744, 2.522, 3.214], [3.433, 6.54, 7.018], [8.697, 2.412, 2.349], [7.452, 8.164, 2.82], [6.598, 4.499, 8.163], [0.637, 0.185, 6.638], [7.395, 5.553, 0.15], [9.867, 10.116, 9.001], [4.198, 0.074, 0.801], [6.435, 2.633, 5.995], [1.706, 10.997, 3.63], [7.472, 11.034, 0.661]], "Sr": [[3.758, 10.2, 6.982], [6.266, 4.845, 3.523], [1.961, 5.647, 4.059], [10.289, 7.8, 5.211], [3.104, 2.514, 6.395], [6.665, 7.205, 6.063], [1.149, 8.336, 1.593], [3.129, 3.619, 9.462], [9.326, 2.63, 9.825], [0.028, 5.689, 10.8]]}}, "structure_relaxed_by_dft": {"cubic_cell_side_angstrom": 11.045, "positions_angstrom": {"Al": [[2.955, 8.397, 10.053], [0.742, 5.266, 6.866], [8.829, 4.682, 5.783], [9.21, 6.254, 8.46], [5.636, 8.246, 0.692], [5.333, 6.586, 9.684], [6.175, 1.31, 8.578], [6.558, 9.448, 9.247], [9.2, 1.646, 6.855], [10.728, 0.164, 1.015], [8.481, 8.198, 10.787]], "Hf": [[5.731, 11.019, 3.403], [0.893, 7.804, 8.301], [4.112, 8.334, 3.778], [9.423, 10.71, 3.819], [10.911, 3.021, 4.45], [9.474, 5.493, 2.688], [5.87, 2.962, 0.449], [3.964, 5.617, 1.026], [1.712, 0.658, 10.129], [1.183, 3.08, 1.345], [7.19, 10.413, 6.102]], "N": [[10.794, 4.85, 5.438], [8.062, 9.267, 4.527], [8.858, 3.803, 3.971], [5.53, 9.127, 2.435], [5.404, 2.794, 7.768], [1.755, 3.137, 3.461], [5.395, 4.802, 10.417], [2.22, 4.705, 0.621], [6.772, 7.656, 10.196], [2.928, 8.175, 8.219], [7.487, 3.805, 1.285], [0.117, 10.471, 10.444], [8.28, 5.002, 9.381], [3.781, 0.47, 2.951], [4.169, 7.375, 10.885]], "O": [[5.959, 0.781, 5.258], [1.342, 6.924, 6.442], [0.039, 10.271, 4.926], [8.784, 0.621, 5.486], [4.835, 3.134, 4.711], [10.432, 3.934, 1.552], [6.886, 4.735, 5.971], [6.206, 6.682, 1.683], [2.314, 9.08, 3.609], [7.75, 0.556, 2.837], [10.752, 10.061, 2.347], [8.594, 3.291, 6.964], [0.026, 6.609, 2.948], [2.39, 4.689, 7.244], [1.336, 7.63, 10.295], [5.506, 10.731, 8.467], [7.517, 1.023, 7.449], [5.257, 6.19, 7.963], [8.245, 9.149, 1.267], [4.18, 6.84, 5.208], [3.459, 6.779, 2.583], [9.65, 7.768, 9.416], [9.252, 1.121, 0.719], [5.288, 9.418, 5.145], [10.339, 1.5, 3.207], [2.112, 0.749, 8.169], [0.025, 9.354, 7.482], [3.632, 1.684, 10.844], [8.181, 6.532, 3.826], [8.132, 9.98, 9.971], [6.875, 1.711, 10.157], [9.02, 6.614, 0.93], [10.081, 0.835, 8.142], [2.277, 0.465, 5.472], [5.849, 1.145, 1.516], [4.66, 3.844, 1.938], [10.953, 2.015, 6.126], [8.864, 6.34, 6.746], [11.026, 5.81, 8.379], [2.849, 9.997, 10.809], [7.229, 9.035, 7.571], [5.74, 9.942, 10.946], [1.282, 0.976, 1.339], [0.867, 2.581, 10.319]], "Sc": [[3.755, 2.532, 3.185], [3.441, 6.537, 7.018], [8.687, 2.423, 2.351], [7.47, 8.154, 2.799], [6.603, 4.507, 8.159], [0.629, 0.189, 6.65], [7.395, 5.558, 0.146], [9.869, 10.105, 8.995], [4.202, 0.06, 0.814], [6.464, 2.632, 5.993], [1.7, 11.003, 3.634], [7.473, 0.002, 0.648]], "Sr": [[3.748, 10.214, 6.992], [6.283, 4.837, 3.526], [1.965, 5.666, 4.06], [10.304, 7.813, 5.192], [3.131, 2.516, 6.368], [6.682, 7.221, 6.056], [1.14, 8.351, 1.587], [3.099, 3.616, 9.454], [9.328, 2.612, 9.824], [0.022, 5.673, 10.807]]}}, "run_times": ["melt and quench on the learned potential PET-MAD-S 1.6 (with VASP's single points, to correct its pressure), 6 runs (99 to 103 atoms): 6,937 to 10,936 s each on 4 vCPUs (AMD EPYC).", "r²SCAN+rVV10 relaxation in VASP, 6 runs (99 to 103 atoms): 539 to 1,393 s each on 16 vCPUs (AMD EPYC, Intel Xeon).", "r²SCAN response to a field in VASP, 4 runs (99 to 103 atoms): 1,014 to 4,088 s each on 16 vCPUs (AMD EPYC, Intel Xeon).", "r²SCAN+rVV10 force constants in VASP, 4 runs (99 to 103 atoms): 570 to 2,225 s each on 16 vCPUs (AMD EPYC).", "r²SCAN+rVV10 elastic constants in VASP, 6 runs (99 to 103 atoms): 1,191 to 1,968 s each on 16 vCPUs (AMD EPYC, Intel Xeon).", "HSE06 levels in VASP, 4 runs (99 to 103 atoms): 224 to 359 s each on 16 vCPUs (AMD EPYC, Intel Xeon).", "r²SCAN optical spectrum in VASP, 4 runs (99 to 103 atoms): 589 to 909 s each on 16 vCPUs (AMD EPYC, Intel Xeon)."]}